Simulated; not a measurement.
{"formula": "ZrTa8Nb2", "space_group": "C2/m", "property": "electric field gradients and quadrupole couplings", "method": {"name": "r²SCAN", "program": "dft", "known_error": "In our tests on 74 crystals, 83 quadrupole couplings of various elements lay typically 10% from the measured ones, and within 25% four times in five, though small ones can be far off."}, "notes": ["The gradients are for atoms at rest. Vzz is the tensor's principal value of largest size. A coupling is the size of eQVzz/h, for the isotope's tabulated quadrupole moment Q (Stone, IAEA, INDC(NDS)-0833, 2021). A site's number counts its element's sites in the structure's order.", "Spin–orbit coupling is left out, which can move the gradients at and beside Ta. In our tests it moved some heavy elements' by next to nothing, and Bi's in Bi₂Se₃ by over half."], "caution": "Some of these results are doubtful; see the notes after them.", "structure": {"cell": {"a": 17.022, "b": 3.314, "c": 7.459, "beta": 105.26}, "sites": [["Zr", "2a", 0, 0, 0], ["Ta", "4i", 0.0917, 0, 0.4538], ["Ta", "4i", 0.1827, 0, 0.9058], ["Ta", "4i", 0.3569, 0, 0.8149], ["Ta", "4i", 0.4536, 0, 0.2851], ["Nb", "4i", 0.2732, 0, 0.3649]], "relaxed_in": "r²SCAN", "starting_structure": "a calculated one from the Alexandria database"}, "values": {"sites": {"Zr": {"Vzz_1e21_V_per_m2": 5.06, "asymmetry": 0.09, "isotope": "91Zr", "quadrupole_coupling_size_MHz": 21.5, "highest_NQR_line_MHz": 6.45}, "Ta1": {"Vzz_1e21_V_per_m2": 4.18, "asymmetry": 0.28, "isotope": "181Ta", "quadrupole_coupling_size_MHz": 321, "highest_NQR_line_MHz": 68.2}, "Ta2": {"Vzz_1e21_V_per_m2": 2.98, "asymmetry": 0.33, "isotope": "181Ta", "quadrupole_coupling_size_MHz": 229, "highest_NQR_line_MHz": 48.5}, "Ta3": {"Vzz_1e21_V_per_m2": 10.5, "asymmetry": 0.43, "isotope": "181Ta", "quadrupole_coupling_size_MHz": 808, "highest_NQR_line_MHz": 170}, "Ta4": {"Vzz_1e21_V_per_m2": 9.65, "asymmetry": 0.48, "isotope": "181Ta", "quadrupole_coupling_size_MHz": 739, "highest_NQR_line_MHz": 155}, "Nb": {"Vzz_1e21_V_per_m2": 1.04, "asymmetry": 0.19, "Vzz_axis": "along b", "isotope": "93Nb", "quadrupole_coupling_size_MHz": 8.08, "highest_NQR_line_MHz": 1.34}}}, "ground_state": {"method": "r²SCAN", "program": "dft", "energy_above_hull_meV_per_atom": 58, "magnetic_order": "none"}, "notes_on_the_results": {"notes": ["At Nb, a coarser mesh of k-points changes the gradient by 18%.", "By Löwdin's projections, Nb's d orbitals hold 4.42 electrons, and dxy + dx²−y² − (dxz + dyz)/2 − dz² is −0.03, with z along the axis of Vzz. These counts move charge from anions to cations, so they compare only between sites with like neighbours, and to about 0.03 electron. A positive imbalance makes Vzz more positive, but uneven p orbitals, which aren't counted, often outweigh it.", "At Zr, Ta1, Ta2, Ta3 and Ta4, a coarser mesh of k-points may change the gradient by up to a quarter, or by 0.04 × 10²¹ V/m² where it is small."]}, "run_times": {"this_property": ["r²SCAN single point with electric field gradients, 2 runs (11 atoms): 21 s (450 k-points) and 41 s (1,125 k-points) on 16 vCPUs (Intel Xeon).", "r²SCAN single point (11 atoms, 450 k-points): 10 s on 16 vCPUs (AMD EPYC).", "Together these used 19 vCPU-minutes."]}}